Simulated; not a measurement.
{"formula": "Sr3YbRhO6", "space_group": "R-3c", "property": "phonon spectrum", "method": {"name": "harmonic phonons by finite displacements in r²SCAN", "program": "The DFT code for the forces and phonopy 4.13 for the interpolation, with our own scripts for the force constants and sums", "known_error": "Our tests against measurement had no spectrum whose electrons changed their state."}, "notes": ["Wavevectors q are in the reciprocal axes of the conventional cell.", "The values leave out spin–orbit coupling.", "The remaining notes are on the crystal's structure and ground state.", "r²SCAN binds trivalent Yb too weakly, by about 0.6 eV for each Yb atom beyond its usual error, and divalent YbCl₂ by 0.4, in our tests against measurement. It also puts Yb's filled 4f levels too high, which narrows the gap of a compound of divalent Yb or closes it.", "Beside the open 4f shell of trivalent Ce, Eu or Yb, the gap in r²SCAN usually opens at the 4f levels, and was 4 to 8 times too narrow in our tests on five oxides.", "r²SCAN can choose the wrong magnetic order, or give one to a crystal that really has none."], "caution": "Some of these results are doubtful; see the notes after them.", "structure": {"cell": {"a": 9.757, "c": 11.245}, "sites": [["Sr", "18e", 0.3692, 0, 0.25], ["Yb", "6a", 0, 0, 0.25], ["Rh", "6b", 0, 0, 0], ["O", "36f", 0.0228, 0.1781, 0.387]], "relaxed_in": "r²SCAN", "starting_structure": "a calculated one from the Materials Project"}, "values": {"has_imaginary_modes": null, "highest_frequency_cm-1": null, "mean_frequency_cm-1": null, "zero_point_energy_meV_per_atom": null, "vibrational_entropy_J_per_K_mol_atoms": null, "isochoric_heat_capacity_J_per_K_mol_atoms": null}, "ground_state": {"method": "r²SCAN", "program": "dft", "energy_above_hull_meV_per_atom": 0, "magnetic_order": "antiferromagnetic"}, "notes_on_the_results": {"notes": ["The spectrum isn't settled, since shifts of the atoms by about 0.003 Å changed the energy or the moments by more than harmonic forces allow.", "So the following numbers, which the forces give all the same, don't count as values. They may be far off, and show neither that the crystal is stable nor that it would distort. They were found by frozen waves at 4 distinct wavevectors, interpolated by phonopy from a superlattice that is at least 13 Å across. The lowest mode is 77i cm⁻¹ at q = (1/2, 0, 1/2).", "At Γ the optical modes are at 95 (×2), 112, 115, 121 (×2), 123, 125 (×2), 130, 143, 144 (×2), 155 (×2), 157 (×2), 169, 170 (×2), 186, 189 (×2), 199 (×2), 208, 220, 224, 227, 253, 264 (×2), 292, 305 (×2), 313 (×2), 350 (×2), 369 (×2), 378 (×2), 379, 381 (×2), 399, 411 (×2), 461, 464, 472, 485 (×2), 519 (×2), 520, 529 (×2), 539, 543 (×2) and 586 cm⁻¹. That is without the field of a longitudinal wave, with which the highest is 589 cm⁻¹. The whole spectrum's top is 598 cm⁻¹.", "On the zone's boundary, where a wave doubles the cell, the lowest mode at each point is 77i cm⁻¹ at q = (1/2, 0, 1/2), 76 cm⁻¹ at q = (0, 1/2, 1) and 102 cm⁻¹ at q = (0, 0, 3/2).", "With every imaginary mode, which is 0.5% of all, taken as a real one of the same size, the sums over the zone give a mean frequency of 286 cm⁻¹, a zero-point energy of 53.1 meV per atom, and at 298 K an entropy of 23.6 and a heat capacity of 20.8 J/(K·mol of atoms)."]}, "run_times": {"this_property": ["r²SCAN single point, 41 runs (spin-polarised): from 1.9 min (22 atoms, 6×6×6 k-mesh) to 56 min (44 atoms, 108 k-points) on 16 vCPUs, summing to 21 h.", "r²SCAN single point, 16 runs (spin-polarised): from 5.8 min (22 atoms, 6×6×6 k-mesh) to 52 min (44 atoms, 108 k-points) on 32 vCPUs, summing to 7.4 h.", "r²SCAN single point, with its SCF unconverged, 25 runs (spin-polarised): from 13 min (22 atoms, 6×6×6 k-mesh) to 1.7 h (44 atoms, 108 k-points) on 16 vCPUs, summing to 22 h.", "PBEsol+U single point, 5 runs (22 atoms, spin-polarised): from 24 s (3×3×3 k-mesh, light settings) to 1.8 min (128 k-points) on 4 vCPUs (AMD EPYC), summing to 4.1 min.", "PBEsol+U search for the lowest filling of the orbitals, 2 runs (22 atoms, 3×3×3 k-mesh, spin-polarised, light settings): 33 s to 1.7 min each on 4 vCPUs (AMD EPYC).", "PBEsol+U relaxation (22 atoms, 54 k-points, spin-polarised, 6 steps): 99 s on 16 vCPUs (AMD EPYC).", "PBEsol+U single point with band energies, 2 runs (22 atoms, 128 k-points, spin-polarised): 59 s (bands at 40 k-points) and 76 s (bands at 69 k-points) on 16 vCPUs (AMD EPYC).", "PBEsol+U DFPT permittivity and Born charges with their ground state (22 atoms, 128 k-points, 128-point k-mesh for the field's response in a reduced basis, spin-polarised): 5.7 min on 32 vCPUs (AMD EPYC).", "phonopy, phonon spectrum and thermal properties from given force constants (22 atoms): 4 s on 4 vCPUs (AMD EPYC).", "Together these used 922 vCPU-hours."]}}